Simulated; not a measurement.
{"formula": "Tl3Pr2AcS6", "space_group": "C2/m", "property": "electric field gradients and quadrupole couplings", "method": {"name": "r²SCAN+rVV10", "program": "our DFT code", "known_error": "In our tests on 74 crystals, 83 quadrupole couplings of various elements lay typically 10% from the measured ones, and within 25% four times in five, though small ones can be far off."}, "notes": ["The gradients are for atoms at rest. Vzz is the tensor's principal value of largest size. A coupling is the size of eQVzz/h, for the isotope's tabulated quadrupole moment Q (Stone, IAEA, INDC(NDS)-0833, 2021). A site's number counts its element's sites in the structure's order.", "Spin–orbit coupling is left out, which can move the gradients at and beside Tl. In our tests it moved some heavy elements' by next to nothing, and Bi's in Bi₂Se₃ by over half.", "We haven't compared a gradient at Tl1, Tl2 and Ac with measurement, so the known error doesn't cover it.", "Any hyperfine field from the 4f moments of Pr is left out.", "The remaining notes are on the crystal's structure and ground state.", "Pr is calculated as trivalent, with its 4f electrons held in the core, so their moment and levels are left out. Its PAW file is pslibrary's, regenerated with an added f projector that was set by agreement with VASP.", "The gap in r²SCAN+rVV10 is typically 20 to 30% too narrow, by our tests.", "The ground state's values with spin–orbit coupling are our DFT code's without it, plus the changes that VASP finds in r²SCAN, since our DFT code can't add it with our PAW files that hold 4f electrons in the core."], "structure": {"cell": {"a": 7.38, "b": 12.773, "c": 7.784, "beta": 108.39}, "sites": [["Tl", "2a", 0, 0, 0], ["Tl", "4g", 0, 0.3337, 0], ["Pr", "4h", 0, 0.1666, 0.5], ["Ac", "2d", 0, 0.5, 0.5], ["S", "4i", 0.2263, 0, 0.7091], ["S", "8j", 0.2423, 0.3282, 0.7119]], "relaxed_in": "r²SCAN+rVV10", "starting_structure": "a calculated one from the Alexandria database"}, "values": {"sites": {"Tl1": {"Vzz_1e21_V_per_m2": -6.18, "asymmetry": 0.26}, "Tl2": {"Vzz_1e21_V_per_m2": -5.33, "asymmetry": 0.34}, "Pr": {"Vzz_1e21_V_per_m2": null}, "Ac": {"Vzz_1e21_V_per_m2": 13.8, "asymmetry": 0.16}, "S1": {"Vzz_1e21_V_per_m2": 0.86, "asymmetry": 0.7, "Vzz_axis": "at 55° to its shortest bond (to Pr)", "isotope": "33S", "quadrupole_coupling_size_MHz": 1.45, "highest_NQR_line_MHz": 0.78}, "S2": {"Vzz_1e21_V_per_m2": 0.97, "asymmetry": 0.55, "Vzz_axis": "at 54° to its shortest bond (to Pr)", "isotope": "33S", "quadrupole_coupling_size_MHz": 1.63, "highest_NQR_line_MHz": 0.853}}}, "ground_state": {"method": "r²SCAN+rVV10", "program": "our DFT code", "energy_above_hull_meV_per_atom": 17, "magnetic_order_without_4f_moments": "none"}, "notes_on_the_results": {"notes": ["In 10²¹ V/m², Vzz comes out as +3.85 (asymmetry 0.12) at Pr. That isn't given as a value, since the 4f electrons are frozen as a round shell, which leaves out their own gradient.", "By Löwdin's projections, S1's p orbital along the axis of Vzz holds 1.56 electrons, and the two across it 1.58 each on average; S2's p orbital along the axis of Vzz holds 1.56 electrons, and the two across it 1.58 each on average. These counts move charge from anions to cations, so they compare only between sites with like neighbours, and to about 0.03 electron. In our tests an imbalance of under 0.2 electron followed the gradient poorly."]}, "run_times": {"this_property": ["Our DFT code, r²SCAN+rVV10 single point with electric field gradients (12 atoms, 5×5×5 k-mesh): 10 s on 16 vCPUs (AMD EPYC).", "Our DFT code, r²SCAN+rVV10 single point (12 atoms, 5×5×5 k-mesh): 18 s on 16 vCPUs (Intel Xeon).", "Together these used 7.5 vCPU-minutes."]}}